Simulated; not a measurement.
{"reaction": "InEt → In + Et", "what": "Loss of Et from ethylindium as a radical, in the gas", "ligands": {"Et": "ethyl"}, "about": "Each species is calculated as one uncharged molecule in vacuum, in its lowest form found, whatever its form in a real solid, liquid or vapour. Molecules are chosen to fill series, and some have never been made.", "series": ["Loss of Et from MEt as a radical, in the gas", "Loss of X from InX as a radical, in the gas", "Loss of Et from InEtₙ as a radical, in the gas"], "method": {"program": "The DFT code, in Gaussian basis sets, with all electrons and scalar relativity (X2C).", "structures": "Shapes, conformers and spins were searched with the learned potential OrbMol-v2. The lowest few of each spin were then relaxed in PBE0-D3(BJ), which also gave the harmonic vibrations. That used x2c-TZVPPall on C and H, and the energies' basis on other atoms.", "energies": "Single points on those structures, each with a search for lower electronic states, in x2c-TZVPPall (quadruple zeta from K on) with added diffuse functions, and with no counterpoise correction. Open shells are unrestricted, and so is a singlet where that lowers it. Each species has the spin that is lowest in ωB97M-V, which is the main method. ωB97M(2) is a double hybrid.", "CCSD(T)": "On restricted Hartree–Fock orbitals, in x2c-TZVPPall, plus MP2's change on going to x2c-QZVPPall with added diffuse functions. Hf to Hg instead have cc-pwCVTZ-PP and cc-pwCVQZ-PP, with core potentials. The valence is correlated, with any shells just under it, and the rest is frozen. It isn't extrapolated to a complete basis.", "thermal_terms": "An ideal gas at 1 bar, of rigid rotors with PBE0-D3(BJ)'s unscaled harmonic vibrations. The entropy of modes under about 100 cm⁻¹ is damped by Grimme's formula. Only one conformer counts, so entropies and free energies of floppy molecules are rough. All the methods share these terms, and the spin–orbit shift.", "charges_and_bond_orders": "Intrinsic charges and spin populations come from the DFT code's own form of intrinsic atomic orbitals, and bond orders are Wiberg–Mayer indices in similar orbitals.", "spin_orbit_coupling": "Only degenerate radicals' first-order lowering is counted, from their PBE0 orbitals, or for a free atom from the DFT code's built-in PBE atom."}, "check_against_measurements": "This reaction counts as unchecked, as the check had too few cases like it. On 36 measured main-group bond enthalpies (nearly all to H, halogens or alkyls, and none of them to Ga or In), ωB97M-V is off by a mean of 10 kJ/mol (3.1%), and passes the marks that were set beforehand.", "check_of_the_search": "Of 139 random reactions that were searched again, with 2.5 times the effort and other random starts, 0 of 263 species and 2 of 32 saddles came out over 4 kJ/mol lower. The largest fall in a barrier was 41 kJ/mol (13%). The reaction enthalpies moved by a mean of 0.1 kJ/mol (0.04%). That leaves out 1 whose repeat hadn't ended.", "doubts": ["In has a degenerate ground state, whose spin–orbit lowering (about 19 kJ/mol to first order) is treated only roughly, and may be missed in part or wholly. Every method shares that error."], "products_less_reactants": {"enthalpy_at_298_K_kJ_per_mol": {"ωB97M-V": 188.6, "PBE0-D3(BJ)": 181.7, "r²SCAN-D4": 169.2, "ωB97M(2)": 192.0, "CCSD(T)": 189.8}, "agreement": "The 5 values agree on its sign. They span 23 kJ/mol, or 12% of ωB97M-V's.", "its_parts_kJ_per_mol": {"ωB97M-V electronic energy": 212.2, "spin–orbit shift": -18.9, "PBE0-D3(BJ) zero-point energy": -8.6, "heating to 298 K": 3.9}, "PBE0-D3(BJ)_entropy_at_298_K_J_per_mol_K": 123, "ωB97M-V_Gibbs_energy_at_1_bar_kJ_per_mol": {"298 K": 152, "500 K": 127, "700 K": 102}, "D3(BJ)_dispersion's_part_of_PBE0's_value_kJ_per_mol": 7.4}, "the_broken_bond_in_PBE0-D3(BJ)": {"ligand": "Et", "distances_Å": {"In–C": 2.249}, "bond_order": 0.85, "relaxed_force_constant_N_per_m": 137, "ligand's_intrinsic_charge_e": -0.39, "ligand's_Bader_charge_e": -0.5, "electronic_energy_to_part_the_unrelaxed_fragments_kJ_per_mol": 240, "their_relaxation_afterwards_kJ_per_mol": {"the rest": 0, "the ligand": -36}}, "ceilings_on_the_rate": {"method": "A rough ceiling, as no path was searched: the equilibrium constant, times the rate at which the two products would rejoin if every collision of hard spheres 5 Å across did so, and at most kT/h. A barrier to rejoining, a change of spin or the need to line up makes the real rate lower, perhaps by powers of ten. It's the forward rate alone, in the high-pressure limit, so a small molecule at a reactor's pressure can be far slower, and a surface far faster. The rates aren't checked against measurements, and an error of 10 kJ/mol changes one 8-fold at 300 °C. The methods share their entropies, whose error can be tenfold too, and isn't in the spread.", "200 °C": {"log10_of_the_rate_per_s": {"ωB97M-V": -4.5, "PBE0-D3(BJ)": -3.7, "r²SCAN-D4": -2.3, "ωB97M(2)": -4.8, "CCSD(T)": -4.6}, "spread_across_methods_in_powers_of_ten": 2.5, "in_ωB97M-V": {"set_by": "the products' parting", "ΔH_kJ_per_mol": 189, "log10_of_the_prefactor_of_exp(−ΔH/RT)_per_s": 16.4}}, "300 °C": {"log10_of_the_rate_per_s": {"ωB97M-V": -0.9, "PBE0-D3(BJ)": -0.2, "r²SCAN-D4": 0.9, "ωB97M(2)": -1.2, "CCSD(T)": -1.0}, "spread_across_methods_in_powers_of_ten": 2.1, "in_ωB97M-V": {"set_by": "the products' parting", "ΔH_kJ_per_mol": 190, "log10_of_the_prefactor_of_exp(−ΔH/RT)_per_s": 16.4}}, "400 °C": {"log10_of_the_rate_per_s": {"ωB97M-V": 1.7, "PBE0-D3(BJ)": 2.2, "r²SCAN-D4": 3.2, "ωB97M(2)": 1.4, "CCSD(T)": 1.6}, "spread_across_methods_in_powers_of_ten": 1.8, "in_ωB97M-V": {"set_by": "the products' parting", "ΔH_kJ_per_mol": 190, "log10_of_the_prefactor_of_exp(−ΔH/RT)_per_s": 16.4}}}, "species": [{"species": "InEt", "name": "ethylindium", "formula": "C2H5In", "spin": "singlet", "spins_tried": ["singlet", "triplet"], "starts_relaxed": {"by the learned potential": 22, "by DFT, until clearly higher": 6}, "in_PBE0-D3(BJ)": {"bonds_to_the_centre": [{"ligand": "Et", "count": 1, "distances_Å": {"In–C": 2.249}, "bond_order": 0.85, "relaxed_force_constant_N_per_m": 137, "ligand's_intrinsic_charge_e": -0.39}], "centre's_charge_e": {"intrinsic": 0.39, "Bader": 0.5}, "dipole_moment_D": 0.2, "highest_filled_level_eV": -5.18, "orbital_gap_eV": 3.66, "zero_point_energy_kJ_per_mol": 164.4, "entropy_at_298_K_J_per_mol_K": 306, "strongest_harmonic_infrared_bands_[cm⁻¹,km/mol]": [[406, 63], [920, 17], [3009, 120], [3063, 38], [3080, 70]], "atoms_Å": "In 0.000 0.000 0.000; C -1.044 1.666 -2.484; C 0.227 0.957 -2.023; H -1.892 0.978 -2.555; H -1.343 2.460 -1.792; H -0.940 2.135 -3.468; H 1.067 1.661 -1.981; H 0.519 0.183 -2.742"}}, {"species": "In", "name": "indium atom", "formula": "In", "spin": "doublet", "⟨S²⟩_in_ωB97M-V": 0.753, "spins_tried": ["doublet", "quartet"], "in_PBE0-D3(BJ)": {"centre's_intrinsic_spin_population": 1.0, "dipole_moment_D": 0.0, "highest_filled_level_eV": -3.6, "orbital_gap_eV": 1.68, "zero_point_energy_kJ_per_mol": 0.0, "entropy_at_298_K_J_per_mol_K": 174, "atoms_Å": "In 0.000 0.000 0.000"}}, {"species": "Et", "name": "ethyl radical", "formula": "C2H5", "smiles": "[CH2]C", "spin": "doublet", "⟨S²⟩_in_ωB97M-V": 0.753}], "run_times": ["search over shapes, conformers and spins, with the learned potential OrbMol-v2, 2 runs (7 to 8 atoms): 14 to 21 s each on 4 vCPUs (AMD EPYC, Intel Xeon).", "PBE0-D3(BJ) relaxations and vibrations, in the DFT code, 3 runs (1 to 8 atoms): 20 to 223 s each on 4 vCPUs (AMD EPYC).", "single points in four functionals, with PBE0's charges and bond orders, in the DFT code, 3 runs (1 to 8 atoms): 19 to 101 s each on 4 vCPUs (AMD EPYC).", "PBE0 single points without and with spin–orbit coupling, in the DFT code, 3 runs (1 to 8 atoms): 6 to 12 s each on 4 vCPUs (AMD EPYC).", "CCSD(T) in a triple-zeta basis, and MP2 in a quadruple-zeta one, in the DFT code (8 atoms): 23 s on 8 vCPUs (AMD EPYC).", "CCSD(T) in a triple-zeta basis, and MP2 in a quadruple-zeta one, in the DFT code, 2 runs (1 to 7 atoms): 9 to 14 s each on 4 vCPUs (AMD EPYC).", "PBE0-D3(BJ) single points of the two unrelaxed fragments, in the DFT code (1 atoms): 10 s on 4 vCPUs (AMD EPYC)."]}